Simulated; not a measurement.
{"formula": "Ti3Co", "space_group": "Cmcm", "property": "magnetic ordering temperature, exchange couplings and magnons", "method": {"name": "r²SCAN linear response, with a classical Monte Carlo", "program": "The DFT code and UppASD 6.0.2"}, "notes": ["The spins are turned slightly, with all the electrons free to relax, and the energy is mapped on E = −Σ J e·e over pairs of unit vectors, so a positive J favours parallel spins.", "The response is on a k-mesh of 384 points, with 172 empty bands and a smearing of 0.1 eV.", "The Curie–Weiss temperature is much rougher than an ordering temperature, and can have the wrong sign where couplings compete.", "A coupling's neighbours are the number of such pairs that an atom of its first site has, on average.", "The remaining notes are on the crystal's structure and ground state.", "r²SCAN puts the magnetic metals Cr, Fe and Co too low in energy beside many of their compounds, so one that has been made can seem unstable, most of all where that element is among its competing phases.", "r²SCAN can give a metal moments that are too large, or that the real one lacks, and can choose the wrong order."], "caution": "Some of these results are doubtful; see the notes after them.", "structure": {"cell": {"a": 2.901, "b": 9.992, "c": 8.476}, "sites": [["Ti", "4c", 0, 0.0745, 0.25], ["Ti", "8f", 0, 0.3693, 0.0522], ["Co", "4c", 0, 0.7718, 0.25]], "relaxed_in": "r²SCAN", "starting_structure": "a calculated one from the Alexandria database"}, "values": {"neel_temperature_K": 117, "mean_field_temperature_K": 167, "curie_weiss_temperature_K": 150, "model_keeps_the_order": true, "magnon_bandwidth_meV": 204, "fastest_magnon_speed_km_per_s": 26, "slowest_magnon_speed_km_per_s": 5.7, "mean_spins_with_what_they_induce_μB": {"Co": 0.55}, "chief_couplings": [{"pair": "Co–Co", "distance_Å": 2.9, "neighbours": 2, "spins": "parallel", "J_meV": 9.1}, {"pair": "Co–Co", "distance_Å": 4.5, "neighbours": 4, "spins": "parallel", "J_meV": 0.7}, {"pair": "Co–Co", "distance_Å": 5.2, "neighbours": 4, "spins": "opposed", "J_meV": -0.48}, {"pair": "Co–Co", "distance_Å": 5.8, "neighbours": 2, "spins": "parallel", "J_meV": 4.6}, {"pair": "Co–Co", "distance_Å": 6.09, "neighbours": 4, "spins": "parallel", "J_meV": 1.1}, {"pair": "Co–Co", "distance_Å": 8.7, "neighbours": 2, "spins": "parallel", "J_meV": 1.7}, {"pair": "Co–Co", "distance_Å": 11.6, "neighbours": 2, "spins": "parallel", "J_meV": 0.6}]}, "ground_state": {"method": "r²SCAN", "program": "dft", "energy_above_hull_meV_per_atom": 66, "magnetic_order": "antiferromagnetic", "kind_of_order_is_decided_in_this_method": false}, "notes_on_the_results": {"notes": ["In this calculation it is a metal.", "All of one atom's couplings add up to: Co +43.1 meV. In such a sum each counts as positive where it favours this order. The model fades them out between 7 and 14 Å, and each sum is of the faded ones, though the chief couplings are given whole. In the model, parallel spins lie 2.2 meV per spin above this order, with the structure held.", "In the model this order is stable against every small turn, so no spiral, canting or other order lies lower.", "In one direction its order has next to no stiffness, since its layers or chains are hardly coupled or since couplings cancel, and a lone layer or chain of such spins never quite orders. So the Monte Carlo's figure is only an estimate: the temperature at which the order spreads across the finite sample that was simulated, or across one of its layers. Whether and where the real crystal orders would depend on its anisotropy and on quantum fluctuations, which are left out.", "The magnons are from linear spin-wave theory without anisotropy. The higher magnons would be broadened by the electrons' spin flips. The model holds these small moments at a fixed size, so its magnons may be far off.", "Moments this small change their size as they turn, which the model leaves out, so the temperatures may be wrong by a factor of two or more.", "The remaining notes are on the crystal's structure and ground state.", "The magnetic order is undecided, since the lowest states are too close to rank with confidence."]}, "run_times": {"this_property": ["r²SCAN single point (16 atoms, 56 k-points, spin-polarised, light settings): 19 s on 4 vCPUs (AMD EPYC).", "r²SCAN single point with exchange couplings (16 atoms, 384 k-points, spin-polarised): 84 min on 16 vCPUs (AMD EPYC).", "UppASD, classical Heisenberg Monte Carlo temperature scan with the model's ground state and spin waves (4 spins and 376 couplings per cell, supercells of some thousands of spins): 39 s on 16 vCPUs (AMD EPYC).", "Together these used 23 vCPU-hours."]}}